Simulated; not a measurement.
{"material": "amorphous SiO₂/largely crystalline HfO₂ with an oxide layer of 75% Dy and 25% Sr", "family": "dipole layers between amorphous silica and largely crystalline hafnia", "design": {"dopant": "Dy", "codopant": "Sr", "share": 25}, "added_cations_1e14_per_cm2": {"Dy": 5.44, "Sr": 1.81}, "method": "Learned potentials made this structure. NEP89 quenched the two films, and PET-MAD relaxed them, and then, with every mass set to 25 u, melted the middle of the stack at 5000 K, held it at 3200 K for 4.5 ps, cooled it to 1400 K in 9 ps and then to 100 K, and relaxed it. r²SCAN in our DFT code at 500 eV (PAW, Γ point, dipole correction) then relaxed it for up to 12 steps, towards 0.12 eV/Å. Atoms tagged 0 stayed where the potentials put them, and those tagged 2 moved as one body. The undoped stacks' and crystalline oxides' values were calculated beforehand in our DFT code, with the same PAW files. A threshold shift is the vacuum step of a blank, which is the same stack with a layer of HfO₂, less this stack's. The learned potential is poor for open 4f shells, so it melted Y in place of Dy, and only the DFT relaxation tells the two apart. There Dy is trivalent, with its 4f electrons held in the core, so their levels are left out of the gap.", "check_against_measurements": "This method missed its check: for six elements, differences between mean shifts were 0.32 V off, where 0.25 was allowed and predicting no change gives 0.44. That supports a large change's direction, and not its size. The other quantities are unchecked. Measured with Dy alone, in other stacks: about −0.25 V from a 1 nm cap, of which an unknown share reached the interface (Van Elshocht et al., Journal of Vacuum Science and Technology B 27, 209, 2009). Measured with Sr alone, in other stacks: the most negative of five caps of unknown dose (Kirsch et al., Applied Physics Letters, 2008), whose shifts were 0.25 to 0.6 V in size (Sivasubramani et al., VLSI Symposium 2007).", "limits": "There is no silicon channel, gate metal or fixed charge, and the layer was put at the interface by hand. The potentials have no explicit long-range electrostatics. PET-MAD's energies favour large dipoles more than r²SCAN's do, so it probably exaggerates differences between layers. The slab's free faces can set its gap. The melt's height is fixed by an assumed volume for each oxide, which the added thickness mostly repeats.", "note": "This is one small glass. Its step scatters from glass to glass by 0.6 to 1.2 V, depending on the layer, so only the mean of many is a prediction. A state's shares are as our DFT code divides it among the atoms, and another division would give other shares.", "caution": "Some of these results are doubtful; see the notes after them.", "zero_of_the_shifts": "The blank only adds HfO₂ to HfO₂, which should shift nothing, yet its vacuum step lies 0.26 ± 0.05 V from that of the stack with no layer, for an unknown cause. So the zero of these shifts is unsure by about that much, and those from the blank were mostly more negative than the measured ones.", "threshold_shift_of_all_cells_V": {"mean": -0.654, "standard_error": 0.077, "cells": 128, "mean_from_the_stack_with_no_layer": -0.39}, "r2SCAN": {"vacuum_step_hafnia_less_silica_eV": -0.226, "slab_gap_eV": 3.89, "highest_filled_state_shares": {"O": 0.95, "Si": 0.0, "Hf": 0.05, "Dy": 0.0, "Sr": 0.0}, "lowest_empty_state_shares": {"O": 0.6, "Si": 0.08, "Hf": 0.05, "Dy": 0.24, "Sr": 0.04}, "threshold_shift_V": -0.829, "largest_force_left_eV_per_angstrom": 0.077, "dopants": {"Dy": {"effective_coordination_number": 5.05, "oxygen_bond_angstrom": 2.238, "share_of_its_oxygens_on_Si": 0.17, "share_of_its_oxygens_on_Hf": 0.79}, "Sr": {"effective_coordination_number": 5.0, "oxygen_bond_angstrom": 2.519, "share_of_its_oxygens_on_Si": 0.1, "share_of_its_oxygens_on_Hf": 0.8}}, "Si_O_Si_bridges": 48, "oxygens_on_one_Si": 2, "O_O_bonds": 0}, "structure_from_the_learned_potentials": {"cell_angstrom": [10.5, 10.5, 29.0], "elements": "O Si O O O Si Si Si Si O O Si O O Si O O Si O O O Si O O O O O Si Si Si O O O O O Si O Si O Si O O O Si Si O O O Si Si O O Si O Si O O O O O O Si O O Si O O O O O O Si Hf O O Hf O Hf O Hf O O Hf O Hf O O O O O Hf Hf Hf O O Hf O O O Hf O Hf O Hf O O O O Hf Hf Hf Hf O Hf O O O Hf O O O O O Hf O Hf O O O O Hf O O O O Hf O O O O O Hf O O O Dy Dy O O O O Sr O O Dy O O Dy O Dy O Sr Dy", "tags": "0001011010000111101011011110001101000101110000011001111010000110010101112222112111222211111122212211222211112211122221122121221111122111212222111111111111111111111", "positions_angstrom": [[9.705, 2.914, 5.153], [5.353, 4.503, 6.564], [2.316, 9.972, 5.678], [6.121, 3.705, 10.476], [0.91, 6.389, 7.494], [9.058, 6.121, 12.076], [5.286, 10.459, 11.57], [0.956, 6.766, 5.894], [1.511, 7.015, 11.535], [6.154, 0.969, 7.759], [7.594, 1.298, 5.591], [10.492, 2.656, 8.303], [0.578, 3.699, 7.208], [7.597, 8.611, 10.121], [4.899, 2.672, 10.739], [1.457, 7.195, 9.924], [2.296, 10.072, 10.032], [9.18, 1.547, 5.93], [5.336, 10.121, 9.986], [6.654, 5.392, 6.184], [1.045, 3.721, 11.553], [2.325, 9.895, 11.648], [1.204, 1.643, 8.681], [1.236, 0.358, 12.36], [9.73, 1.001, 13.612], [5.536, 1.571, 11.764], [8.965, 4.432, 11.712], [7.882, 5.614, 7.19], [3.874, 9.891, 6.214], [2.011, 6.292, 8.679], [0.154, 6.544, 12.296], [6.391, 6.268, 9.823], [5.508, 2.968, 6.047], [2.568, 5.805, 11.846], [10.183, 0.298, 5.58], [0.75, 9.684, 6.143], [4.953, 0.424, 5.512], [7.773, 7.121, 9.5], [9.308, 1.839, 7.528], [2.413, 4.433, 10.986], [10.31, 0.02, 10.291], [3.64, 3.467, 11.353], [0.666, 5.363, 5.071], [6.073, 1.426, 6.194], [3.725, 6.947, 6.377], [9.153, 5.271, 6.345], [5.13, 4.514, 8.185], [2.279, 4.831, 9.412], [10.035, 3.455, 11.006], [10.303, 4.247, 5.886], [4.221, 5.457, 5.919], [9.954, 3.607, 9.448], [0.974, 0.066, 9.168], [8.984, 9.723, 12.208], [6.312, 4.749, 9.264], [3.804, 10.355, 7.778], [9.494, 2.02, 11.493], [2.442, 7.147, 5.441], [4.506, 8.368, 6.139], [0.769, 9.697, 7.776], [0.193, 8.203, 5.677], [7.77, 8.804, 11.718], [6.438, 9.585, 12.317], [7.91, 7.113, 7.84], [4.909, 0.551, 8.728], [1.998, 8.392, 12.183], [7.689, 4.542, 8.411], [4.368, 1.927, 9.413], [3.37, 6.848, 7.973], [3.826, 10.187, 12.196], [8.967, 6.473, 10.386], [10.087, 0.482, 12.004], [0.827, 6.628, 23.49], [0.818, 2.626, 21.922], [0.826, 5.151, 22.106], [4.325, 1.374, 23.503], [9.584, 1.412, 20.06], [5.878, 7.641, 17.133], [2.576, 5.478, 23.922], [0.748, 2.559, 19.759], [7.776, 1.212, 18.364], [9.194, 0.516, 16.373], [6.074, 4.037, 22.396], [6.076, 0.226, 23.929], [0.823, 1.371, 23.502], [7.822, 10.405, 22.108], [6.076, 1.423, 20.071], [2.568, 3.39, 20.268], [6.264, 9.238, 20.285], [9.865, 5.96, 16.408], [7.665, 7.831, 19.821], [4.423, 2.606, 19.804], [7.825, 6.627, 23.493], [4.321, 7.875, 21.915], [0.825, 10.406, 22.101], [9.794, 5.074, 18.295], [2.573, 2.668, 23.877], [7.82, 2.627, 21.917], [0.658, 3.625, 18.036], [8.316, 6.775, 15.231], [6.077, 7.917, 23.87], [7.824, 1.376, 23.501], [4.326, 10.402, 22.114], [2.575, 4.036, 22.401], [9.633, 3.936, 20.23], [6.206, 3.433, 16.39], [1.233, 0.934, 18.59], [4.262, 3.663, 18.091], [6.074, 9.289, 22.398], [9.574, 9.292, 22.387], [7.763, 2.186, 16.506], [6.05, 4.755, 17.937], [4.053, 0.97, 18.562], [4.325, 6.622, 23.498], [2.568, 7.92, 23.868], [9.567, 2.672, 23.879], [7.82, 7.877, 21.908], [0.704, 7.7, 19.774], [2.317, 8.996, 20.067], [9.576, 5.482, 23.92], [4.324, 5.151, 22.107], [7.211, 6.008, 16.68], [9.575, 7.922, 23.858], [2.651, 9.965, 18.278], [4.321, 2.623, 21.917], [2.573, 9.288, 22.393], [6.757, 8.166, 15.341], [0.694, 8.76, 18.028], [6.373, 6.598, 18.975], [1.25, 6.091, 18.716], [6.017, 10.47, 18.601], [9.576, 0.228, 23.918], [6.075, 5.476, 23.921], [9.539, 8.999, 20.234], [9.491, 8.383, 15.064], [7.889, 2.555, 19.858], [2.57, 0.225, 23.921], [8.085, 3.799, 18.139], [7.824, 5.154, 22.105], [0.827, 7.876, 21.904], [6.072, 2.668, 23.872], [9.573, 4.039, 22.402], [6.08, 3.93, 20.027], [4.606, 6.081, 17.103], [7.495, 8.899, 18.06], [9.605, 10.394, 18.488], [2.637, 5.003, 17.29], [9.367, 3.203, 15.406], [7.959, 7.367, 12.501], [2.256, 9.993, 16.274], [4.59, 9.029, 17.875], [4.384, 1.956, 16.06], [7.165, 1.664, 14.536], [6.269, 0.533, 16.592], [8.476, 2.845, 13.488], [8.908, 5.513, 13.75], [1.896, 6.325, 15.595], [0.563, 4.833, 14.836], [2.113, 3.507, 15.597], [7.939, 10.078, 14.878], [9.323, 6.618, 19.468], [0.751, 1.44, 15.571], [0.969, 8.187, 15.948]]}, "structure_after_r2SCAN": {"cell_angstrom": [10.5, 10.5, 29.0], "elements": "O Si O O O Si Si Si Si O O Si O O Si O O Si O O O Si O O O O O Si Si Si O O O O O Si O Si O Si O O O Si Si O O O Si Si O O Si O Si O O O O O O Si O O Si O O O O O O Si Hf O O Hf O Hf O Hf O O Hf O Hf O O O O O Hf Hf Hf O O Hf O O O Hf O Hf O Hf O O O O Hf Hf Hf Hf O Hf O O O Hf O O O O O Hf O Hf O O O O Hf O O O O Hf O O O O O Hf O O O Dy Dy O O O O Sr O O Dy O O Dy O Dy O Sr Dy", "tags": "0001011010000111101011011110001101000101110000011001111010000110010101112222112111222211111122212211222211112211122221122121221111122111212222111111111111111111111", "positions_angstrom": [[9.705, 2.914, 5.153], [5.353, 4.503, 6.564], [2.316, 9.972, 5.678], [6.108, 3.715, 10.473], [0.91, 6.389, 7.494], [8.992, 6.2, 12.052], [5.205, 10.49, 11.574], [0.956, 6.766, 5.894], [1.47, 7.036, 11.534], [6.154, 0.969, 7.759], [7.594, 1.298, 5.591], [10.492, 2.656, 8.303], [0.578, 3.699, 7.208], [7.513, 8.666, 10.087], [4.873, 2.693, 10.72], [1.431, 7.19, 9.916], [2.253, 10.08, 10.038], [9.18, 1.547, 5.93], [5.276, 10.124, 9.994], [6.654, 5.392, 6.184], [1.023, 3.743, 11.517], [2.249, 9.929, 11.657], [1.204, 1.643, 8.681], [1.15, 0.393, 12.343], [9.61, 1.119, 13.561], [5.471, 1.592, 11.751], [8.961, 4.519, 11.643], [7.882, 5.614, 7.19], [3.874, 9.891, 6.214], [2.011, 6.292, 8.679], [0.108, 6.573, 12.304], [6.379, 6.279, 9.811], [5.508, 2.968, 6.047], [2.532, 5.832, 11.845], [10.183, 0.298, 5.58], [0.75, 9.684, 6.143], [4.953, 0.424, 5.512], [7.733, 7.177, 9.489], [9.308, 1.839, 7.528], [2.395, 4.46, 10.987], [10.257, 0.066, 10.251], [3.627, 3.499, 11.346], [0.666, 5.363, 5.071], [6.073, 1.426, 6.194], [3.725, 6.947, 6.377], [9.153, 5.271, 6.345], [5.13, 4.514, 8.185], [2.293, 4.84, 9.403], [10.013, 3.511, 10.966], [10.303, 4.247, 5.886], [4.221, 5.457, 5.919], [9.96, 3.656, 9.404], [0.944, 0.073, 9.168], [8.916, 9.813, 12.132], [6.313, 4.756, 9.264], [3.804, 10.355, 7.778], [9.451, 2.082, 11.413], [2.442, 7.147, 5.441], [4.506, 8.368, 6.139], [0.769, 9.697, 7.776], [0.193, 8.203, 5.677], [7.704, 8.896, 11.684], [6.374, 9.646, 12.31], [7.91, 7.113, 7.84], [4.909, 0.551, 8.728], [1.936, 8.422, 12.169], [7.689, 4.542, 8.411], [4.365, 1.943, 9.386], [3.37, 6.848, 7.973], [3.749, 10.226, 12.202], [8.941, 6.568, 10.373], [10.011, 0.561, 11.98], [0.538, 7.009, 23.362], [0.53, 3.007, 21.794], [0.538, 5.532, 21.978], [4.036, 1.755, 23.374], [9.31, 1.786, 19.943], [5.629, 7.977, 17.008], [2.288, 5.859, 23.794], [0.477, 2.922, 19.63], [7.492, 1.551, 18.256], [8.93, 0.812, 16.298], [5.786, 4.418, 22.268], [5.788, 0.607, 23.8], [0.535, 1.752, 23.373], [7.534, 10.786, 21.979], [5.801, 1.783, 19.95], [2.292, 3.77, 20.113], [5.985, 9.594, 20.144], [9.6, 6.262, 16.277], [7.399, 8.192, 19.696], [4.151, 2.956, 19.683], [7.537, 7.008, 23.364], [4.033, 8.256, 21.786], [0.536, 10.787, 21.972], [9.518, 5.427, 18.193], [2.285, 3.049, 23.748], [7.532, 3.009, 21.788], [0.391, 3.99, 17.906], [8.045, 7.02, 15.063], [5.789, 8.298, 23.742], [7.536, 1.757, 23.372], [4.037, 10.783, 21.985], [2.286, 4.417, 22.272], [9.364, 4.308, 20.093], [5.97, 3.754, 16.242], [0.96, 1.292, 18.441], [4.022, 3.964, 17.94], [5.786, 9.67, 22.27], [9.286, 9.673, 22.258], [7.51, 2.498, 16.393], [5.788, 5.088, 17.798], [3.769, 1.294, 18.466], [4.037, 7.003, 23.369], [2.28, 8.301, 23.739], [9.279, 3.053, 23.75], [7.532, 8.258, 21.779], [0.418, 8.052, 19.672], [2.038, 9.352, 19.95], [9.288, 5.864, 23.792], [4.036, 5.532, 21.979], [6.946, 6.312, 16.523], [9.287, 8.304, 23.729], [2.386, 10.286, 18.159], [4.033, 3.005, 21.789], [2.285, 9.669, 22.264], [6.507, 8.443, 15.199], [0.394, 9.111, 17.942], [6.159, 6.928, 18.822], [0.971, 6.454, 18.594], [5.736, 10.814, 18.486], [9.288, 0.609, 23.79], [5.787, 5.857, 23.792], [9.252, 9.355, 20.122], [9.219, 8.626, 14.963], [7.606, 2.913, 19.733], [2.282, 0.607, 23.793], [7.825, 4.138, 18.006], [7.536, 5.536, 21.976], [0.539, 8.258, 21.775], [5.783, 3.05, 23.743], [9.285, 4.42, 22.273], [5.798, 4.289, 19.895], [4.35, 6.413, 17.008], [7.231, 9.245, 17.928], [9.336, 10.746, 18.405], [2.379, 5.315, 17.235], [9.185, 3.436, 15.329], [7.884, 7.462, 12.457], [1.972, 10.244, 16.172], [4.324, 9.364, 17.732], [4.128, 2.337, 15.909], [6.985, 1.936, 14.406], [6.018, 0.853, 16.451], [8.415, 2.982, 13.408], [8.734, 5.626, 13.673], [1.652, 6.6, 15.542], [0.351, 5.106, 14.777], [1.907, 3.794, 15.527], [7.68, 10.335, 14.854], [9.055, 6.982, 19.344], [0.534, 1.724, 15.632], [0.662, 8.438, 15.904]]}, "notes_on_the_results": {"known_limit": "Where our DFT code holds a lanthanide's 4f shell in the core, it uses pslibrary's PAW files with an added f projector. That projector was set by agreement with VASP, so a repeat in VASP isn't wholly independent. "}, "run_times": ["melt and quench of 2 cells with the learned potential PET-MAD, 64 runs (163 atoms): 3,008 to 5,317 s each on 4 vCPUs (AMD EPYC, Intel Xeon).", "r²SCAN relaxation in our DFT code, 128 runs (163 atoms): 132 to 800 s each on 16 vCPUs (AMD EPYC, Intel Xeon).", "HSE06 single point in our DFT code, 4 runs (163 atoms): 485 to 1,202 s each on 16 vCPUs (AMD EPYC, Intel Xeon)."]}